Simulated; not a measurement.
{"step": "CHOH* → HCO* + H*", "face": "Mo(111)", "about": "Part of a network of reactions for the thermal atomic layer deposition of Mo on itself. The slab was cut from the crystal at rev-vdW-DF2's lattice (a = 3.149 Å), and is 9.7 Å thick, with its lowest 50% of atoms held. In rev-vdW-DF2 its surface energy is 8% above that of the lowest face that was tried, (110). In rev-vdW-DF2's tests of this slab with Cl, CO and an adatom, a finer k-mesh than the energies' moved an energy of adsorption by up to 0.03 eV (1.5%), a wider cell (where the site was the same) by 0.010 eV (0.6%), and more held layers by 0.06 eV (3.7%), where the percentages are of those energies' mean size.", "method": "Plane-wave PAW DFT in our DFT code. rev-vdW-DF2 made the structures and vibrations, from starts that learned potentials proposed, and r²SCAN+rVV10, optB88-vdW and RPBE are single points on those structures. optB88-vdW is close kin to rev-vdW-DF2, so their agreement shows little, and RPBE has no dispersion, so it binds large fragments too weakly. A star marks what is adsorbed. Each fragment is alone in its cell on a clean face, where a film that grows is crowded and rough. Energies are electronic, with no zero-point energy unless they say so. The slab is Mo84, with its lowest 42 atoms held, in a cell of 1.20 nm² by 25 Å, with a dipole correction. Its k-mesh is 2×2 shifted for structures and 3×3 shifted for energies, which are extrapolated from a Gaussian smearing of 0.2 eV. Each energy had a search for lower electronic states. rev-vdW-DF2's also tested for a magnet, and the other methods have spin only where it found one. Wavenumbers are with the slab held still, so by the reduced mass the stretch of a bond to one of its atoms is too low, by up to about half where that atom is much the lighter. Reactants and products are each at their lowest found, and apart, from runs that aren't among those timed here. Atoms count as bonded within 1.22 times the sum of their covalent radii plus 0.1 Å, and hollows of different stacking aren't told apart.", "search": "The learned potential PET-MAD began 18 scans and 40 guesses with the bonds half made, and refined the lowest, which it also tried at 24 other places. Another learned potential climbed from 32 copies of the lowest tops. DFT tried 2 of the lowest paths, and a lower one may exist. Moves between sites and conformers are taken to be faster than the step. One calculator jumped between all these structures, which is the likely cause of any warning on its trajectory's energy.", "known_errors": ["Against 15 barriers of small molecules on Ru, Rh, Ir and NiAl, derived from measurements (three are those of functionals that match molecular beams, one of them RPBE), the mean absolute error was 0.41 eV (46% of the mean size) in rev-vdW-DF2, 0.50 (55%) in r²SCAN+rVV10, 0.35 (39%) in optB88-vdW and 0.16 (18%) in RPBE. On average rev-vdW-DF2 put the 7 from the gas 0.56 eV (77%) too low, the 5 splittings on the surface 0.29 eV (31%) too low and the 3 recombinations 0.28 eV (22%) too high. In rev-vdW-DF2, 29 differences between them of over 0.2 eV (0.87 on average) were 58% off, and 86% had the right sign. So rev-vdW-DF2 missed our pass mark (0.2 eV and 25%, with differences under 50% off and 85% right in sign). RPBE met it. Trends between faces are barely tested. No measured case had a halogen, a precursor or a large ligand, or was on Mo or a silicide.", "A random 162 steps were searched again on PET-MAD alone, about three times as hard and from another seed. In rev-vdW-DF2 its top was over 0.1 eV lower (about 14% of a typical barrier) in 24, and that much higher in 11. Only 10 of the lower ones were converged saddles that lead to the products, and those were at most 0.5 eV lower.", "As a test of the program alone, VASP made r²SCAN+rVV10 single points on the same structures for 1099 steps of smaller fragments without spin. Its barriers differed from our DFT code's by a mean 0.004 eV (0.6% of their mean size), and by at most 0.03."], "outcome": "The top is a saddle that was converged on DFT's forces, with a negative curvature along its mode. DFT relaxations from its two sides gave the structures before and after it. Those could stop at 0.05 eV/Å, so either may be a shelf and no true minimum.", "top_above_the_reactants_eV": {"rev-vdW-DF2": 0.38, "r²SCAN+rVV10": 0.43, "optB88-vdW": 0.43, "RPBE": 0.44, "range": "0.06 eV, 14% of their mean size (0.05 eV without RPBE)"}, "reaction_energy_eV": {"rev-vdW-DF2": -0.85, "r²SCAN+rVV10": -0.97, "optB88-vdW": -0.85, "RPBE": -0.84, "range": "0.13 eV, 15% of their mean size (0.12 eV without RPBE)", "signs": "agree"}, "rates": {"about": "By transition-state theory, at kT/h over the highest in free energy of the top and the two sides, with no tunnelling, diffusion or count of equivalent paths. Where two fragments meet, a constant is per site, and is to be multiplied by both coverages. The adsorbate's atoms vibrate harmonically on a rigid slab, with imaginary modes and those under 50 cm⁻¹ raised to that, which understates the entropy of what is loosely bound.", "°C": [200, 300, 400], "forward": {"rev-vdW-DF2_zero_point_change_to_the_top_eV": -0.2, "rev-vdW-DF2_prefactor_over_the_top_at_300_°C_per_s": "9.4e+12", "log10_rate_constant_per_s": {"rev-vdW-DF2": [11.0, 11.4, 11.7], "r²SCAN+rVV10": [10.4, 10.9, 11.3], "optB88-vdW": [10.5, 11.0, 11.3], "RPBE": [10.4, 10.9, 11.3], "range": [0.6, 0.5, 0.4], "range_without_RPBE": [0.6, 0.5, 0.4]}}, "backward": {"rev-vdW-DF2_zero_point_change_to_the_top_eV": -0.05, "rev-vdW-DF2_prefactor_over_the_top_at_300_°C_per_s": "6.1e+12", "log10_rate_constant_per_s": {"rev-vdW-DF2": [0.1, 2.4, 4.0], "r²SCAN+rVV10": [-1.8, 0.8, 2.7], "optB88-vdW": [-0.4, 1.9, 3.6], "RPBE": [-0.4, 2.0, 3.6], "range": [1.9, 1.6, 1.3], "range_without_RPBE": [1.9, 1.6, 1.3]}}}, "in_rev-vdW-DF2": {"apart": {"CHOH*": "C to 3 Mo; O to 1 Mo", "HCO*": "C to 3 Mo; H to 1 Mo; O to 1 Mo", "H*": "H to 2 Mo"}, "along_the_path": {"before": {"eV_against_the_top_on_the_structures_mesh": -0.38, "parting_O3–H4_Å": 1.0, "bonded": "C to 3 Mo; O to 1 Mo"}, "top": {"eV_against_the_top_on_the_structures_mesh": 0.0, "parting_O3–H4_Å": 1.33, "bonded": "C to 3 Mo; O to 1 Mo"}, "after": {"eV_against_the_top_on_the_structures_mesh": -1.03, "parting_O3–H4_Å": 2.98, "bonded": "C to 1 Mo; O to 1 Mo; H to 3 Mo"}}, "at_the_top": {"bonds_to_the_slab_Å": {"C1–Mo(s)": [2.22, 2.28, 2.47], "O3–Mo(s)": [2.12]}, "own_bonds_Å": {"C1–H2": 1.11, "C1–O3": 1.42}, "bader_charge_e": -1.06, "bader_charges_e": {"C1": -0.15, "H2": 0.02, "O3": -1.0, "H4": 0.07}, "work_function_eV": {"clean": 4.27, "with_it": 4.36}, "d_band_centre_of_the_bonded_atoms_when_clean_eV": -0.13, "largest_move_of_a_slab_atom_Å": 0.2, "wavenumbers_cm-1": "1358i 158 219 257 374 437 617 661 822 902 1183 2880", "structure_Å": "C1 0.00 0.00 1.24; H2 0.31 -0.57 2.14; O3 -1.17 0.71 1.58; H4 -1.39 1.64 0.64; Mo(s) 0.23 -1.03 -0.71; Mo(s) -2.15 -0.47 0.12; Mo(s) 1.74 0.93 0.08"}}, "run_times": ["a search for a fragment's poses with the learned potential PET-MAD (88 atoms): 440 s on 16 vCPUs (Intel Xeon).", "a search for a step's saddles with the learned potential PET-MAD (88 atoms): 1,297 s on 16 vCPUs (AMD EPYC).", "rev-vdW-DF2 search for a saddle and its ends in our DFT code, with the learned potential PET-MAD choosing the steps (88 atoms): 2,442 s on 16 vCPUs (Intel Xeon).", "rev-vdW-DF2 relaxation of a slab in our DFT code (84 atoms): 71 s on 16 vCPUs (Intel Xeon).", "rev-vdW-DF2 single point on a slab in our DFT code, with a search for lower electronic states, 3 runs (84 to 88 atoms): 55 to 929 s each on 16 vCPUs (AMD EPYC, Intel Xeon).", "r²SCAN+rVV10 single point on a slab in our DFT code, with a search for lower electronic states, 2 runs (84 to 88 atoms): 183 to 390 s each on 16 vCPUs (AMD EPYC).", "optB88-vdW single point on a slab in our DFT code, with a search for lower electronic states, 2 runs (84 to 88 atoms): 81 to 119 s each on 16 vCPUs (Intel Xeon).", "RPBE single point on a slab in our DFT code, with a search for lower electronic states, 2 runs (84 to 88 atoms): 168 to 172 s each on 16 vCPUs (Intel Xeon).", "searches for saddles and their ends with a learned potential, and not DFT (88 atoms): 18 s on one shared H100.", "rev-vdW-DF2 force constants of an adsorbate by finite differences in our DFT code (88 atoms): 1,048 s on 16 vCPUs (Intel Xeon)."]}